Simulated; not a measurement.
{"formula": "CdRuO4", "space_group": "P2/c", "property": "orbital make-up of the electronic states", "method": {"name": "r²SCAN, with Löwdin's projections of the states", "program": "our DFT code", "known_error": "In our tests on 61 crystals, our DFT code and VASP agreed within 0.05 eV on a centre and 1 point on a share nine times in ten, but another choice of orbitals often changes a share by 10 to 60% of itself, and typically moves a centre by 0.1 eV, or by 0.3 for an early metal's d and 0.7 for a metal's p."}, "notes": ["Our DFT code projects the states on free atoms' orbitals, made orthogonal by Löwdin's method, and our own script averages over energy, so counts and shares are approximate.", "A shell's centre is the mean energy of the middle 80% of its filled states, over all its element's atoms, and its marks are the means around their 10% and 90% points. Its count includes its share of the bonds, so a formally empty shell has one too.", "What a shell has below the lowest energy that is counted, as in the 2s bands of N, O and F, is left out, so its count can be short.", "In our tests against measurement (in arXiv:1505.05245 and arXiv:2007.11150), r²SCAN put the d states of Zn and Cd 1.6 to 3.2 eV too high.", "Energies are from the valence-band top, and states are counted down to −12 eV, or −17 for Cd 4d. A shell may have gaps between its marks, so its centre is a mean and needn't be a level. Weight in a distant band can pull a mark far out, and the centre too.", "The shares of the highest filled and the lowest empty state are means over any states that are degenerate with them. Those within 0.3 eV can differ, since a flatter band nearby can outweigh that state.", "The rest of the states lies in shells that aren't named, such as most elements' outer s, or in no orbital, as between the atoms. Most metals' empty p shells aren't projected on, so their neighbours' counts and shares take in part of that weight.", "The remaining notes are on the crystal's structure and ground state.", "r²SCAN can choose the wrong magnetic order, or give one to a crystal that really has none."], "caution": "The crystal's structure or ground state is in some doubt; see the notes after the results.", "structure": {"cell": {"a": 4.997, "b": 5.704, "c": 5.188, "beta": 93.36}, "sites": [["Cd", "2e", 0, 0.1888, 0.25], ["Ru", "2f", 0.5, 0.6584, 0.25], ["O", "4g", 0.2472, 0.1446, 0.6239], ["O", "4g", 0.3064, 0.3928, 0.061]], "relaxed_in": "r²SCAN", "starting_structure": "a calculated one from the Open Quantum Materials Database"}, "values": {"filled_shells": {"Cd 4d": {"electrons_per_atom": 9.9, "centre_eV": -7.34, "lower_mark_eV": -8.0, "upper_mark_eV": -5.2}, "Ru 4d": {"electrons_per_atom": 5.4, "centre_eV": -5.02, "lower_mark_eV": -7.5, "upper_mark_eV": -0.8}, "O 2p": {"electrons_per_atom": 4.9, "centre_eV": -3.68, "lower_mark_eV": -7.1, "upper_mark_eV": -1.4}}, "shares_within_0.3_eV_of_the_valence_band_top_percent": {"O 2p": 54, "Ru 4d": 40, "Cd 4d": 1, "the rest": 5}, "shares_within_0.3_eV_of_the_conduction_band_bottom_percent": {"O 2p": 54, "Ru 4d": 42, "Cd 4d": 1, "the rest": 4}, "shares_of_the_highest_filled_state_percent": {"O 2p": 56, "Ru 4d": 38, "Cd 4d": 2, "the rest": 4}, "shares_of_the_lowest_empty_state_percent": {"O 2p": 49, "Ru 4d": 44, "the rest": 6}}, "ground_state": {"method": "r²SCAN", "program": "our DFT code", "energy_above_hull_meV_per_atom": 77, "magnetic_order": "antiferromagnetic"}, "notes_on_the_results": {"notes": ["The remaining notes are on the crystal's structure and ground state.", "In its magnetic order, a distortion strains the crystal by up to 0.4% and shifts atoms by up to 0.03 Å, which is averaged out in the structure that is given.", "Without a U, the gap in r²SCAN of a compound with moments on an open d shell can be several times too narrow.", "The ground state leaves out spin–orbit coupling, which is strong on Ru, and can change or remove the moments, and with them the order and any gap."]}, "run_times": {"this_property": ["Our DFT code, r²SCAN single point with density of states (24 atoms, 90 k-points, 660-point k-mesh for the density of states, spin-polarised): 2.1 min on 16 vCPUs (Intel Xeon)."]}}